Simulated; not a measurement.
{"formula": "Hf2In", "space_group": "I4/mmm", "property": "surface energy and work function", "of": {"face": "(1 0 3)", "termination": "Hf2In, with Hf2In at 2.57 Å beneath it as cut"}, "method": {"name": "r²SCAN on a slab", "program": "dft", "known_error": "In our r²SCAN tests, work functions were 0.2 eV too low on average and up to 0.7 (37 faces of 16 crystals), and five elements' mean surface energies within 21% of measurement; compounds' are untested."}, "notes": ["The surface stress is rough: in our test on one face of a metal, it went from 0.8 to 1.9 N/m with the mesh and the thickness.", "The cut breaks 15.6 Hf–Hf (3.09 Å), 15.6 Hf–In (3.22 Å) and 3.9 In–In (3.09 Å) bonds per nm², for the two new faces together.", "The slab is bare and stoichiometric. A learned potential (PET-OMat) chose its cut and starting positions, from which r²SCAN relaxed it. A reconstruction may have been missed, and no other thickness was tried.", "The values leave out spin–orbit coupling."], "structure": {"cell": {"a": 3.091, "c": 13.8}, "sites": [["Hf", "4e", 0, 0, 0.329], ["In", "2a", 0, 0, 0]], "relaxed_in": "r²SCAN", "starting_structure": "a guess, made by putting other elements into another crystal's structure, and relaxing or resizing it with learned potentials", "slab": {"atoms": 18, "thickness_A": 15.4, "surface_cell": {"a": 3.09, "b": 8.46, "gamma": 100.5}}}, "values": {"surface_energy_J_per_m2": 1.51, "work_function_eV": 4.32, "tensile_surface_stress_averaged_over_directions_N_per_m": 1.6, "outer_atoms_move_out_from_slab_middle_A": {"Hf": -0.09, "In": 0.16}}, "ground_state": {"method": "r²SCAN", "program": "dft", "energy_above_hull_meV_per_atom": 0, "magnetic_order": "none"}, "run_times": {"this_property": ["The learned potential PET-OMat, first guess at the structure, which DFT may not use (3 atoms): 19 s on 4 vCPUs (Intel Xeon).", "The learned potential PET-OMat, screening and relaxations of candidate slabs, 3 runs (at most 112 atoms): from 18 s (1 face) to 92 s (13 faces) on 16 vCPUs, summing to 2.2 min.", "r²SCAN relaxation in a fixed cell, 3 runs (cell with vacuum): from 50 s (18 atoms, 60 k-points, 4 steps) to 77 s (30 atoms, 36 k-points, 6 steps) on 16 vCPUs (Intel Xeon), summing to 3.3 min.", "r²SCAN relaxation in a fixed cell (6 atoms, 144 k-points, cell with vacuum, 4 steps): 49 s on 4 vCPUs (Intel Xeon).", "r²SCAN single point, 3 runs (cell with vacuum): from 26 s (15 atoms, 144 k-points) to 4.0 min (30 atoms, 72 k-points) on 16 vCPUs, summing to 5.7 min.", "r²SCAN single point, 5 runs: from 65 s (6 atoms, 324 k-points, cell with vacuum) to 4.8 min (6 atoms, 1,584 k-points) on 4 vCPUs (Intel Xeon), summing to 11 min.", "Together these used 3.8 vCPU-hours.", "These runs were for 4 cuts of its faces together."]}}